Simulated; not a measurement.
{"formula": "Ni2TiSn", "space_group": "Fm-3m", "property": "relaxed structure and ground state", "method": {"name": "RPBE", "program": "dft", "in_general": "The crystal is relaxed with density functional theory in a plane-wave PAW code, using RPBE, a GGA functional, with spin. DFT starts from a learned potential's guess (PET-MAD or PET-OMat) where that lies near the starting structure, and from the starting structure too where the guess goes far. A few collinear magnetic orders are tried wherever a moment survives, and the relaxation keeps the starting symmetry unless such an order lowers it. All this is at 0 K, for perfectly ordered crystals, without zero-point energy, spin–orbit coupling, a Hubbard U or long-range dispersion forces."}, "structure": {"cell": {"a": 6.177}, "sites": [["Ni", "8c", 0.25, 0.25, 0.25], ["Ti", "4a", 0, 0, 0], ["Sn", "4b", 0.5, 0.5, 0.5]], "relaxed_in": "RPBE", "starting_structure": "a measured one from the Crystallography Open Database", "before_relaxation": {"space_group": "Fm-3m", "cell": {"a": 6.089}, "sites": [["Ni", "8c", 0.25, 0.25, 0.25], ["Ti", "4a", 0, 0, 0], ["Sn", "4b", 0.5, 0.5, 0.5]]}}, "values": {"volume_Å3_per_atom": 14.73, "density_g_per_cm3": 8.0, "formation_energy_eV_per_atom": -0.401, "band_gap_eV": 0.0, "magnetic_order": "none"}, "measured": ["Measured at an unlisted temperature: a = 6.089 Å (Jeitschko, Metallurgical Transactions 1, 3159, 1970; COD 1538588). The relaxed volume is 4.4% larger."], "notes_on_the_results": {"notes": ["Relaxed Ni₂TiSn: space group Fm-3m, 4 atoms in the primitive cell, 14.73 Å³ per atom, 8.00 g/cm³", "Neighbours: Ni has 4 Sn at 2.67 Å, 4 Ti at 2.67 Å and 6 Ni at 3.09 Å. Ti has 8 Ni at 2.67 Å and 6 Sn at 3.09 Å. Sn has 8 Ni at 2.67 Å and 6 Ti at 3.09 Å.", "Formation energy: −0.401 eV per atom, from ferromagnetic fcc Ni (space group Fm-3m), hcp Ti (space group P6_3/mmc) and grey Sn (space group Fd-3m).", "Magnetism: no moments. No lower state came from starting with parallel or opposed spins.", "Band gap (RPBE): none, so it is a metal. The density of states at the Fermi level, averaged over about 0.1 eV, is 0.67 per eV per atom."]}, "run_times": {"this_calculation": ["RPBE single point, 7 runs: from 3 s (4 atoms, 8×8×8 k-mesh, light settings) to 9 s (8 atoms, 256 k-points, spin-polarised, light settings) on 4 vCPUs (Intel Xeon), summing to 37 s.", "RPBE relaxation, 2 runs (4 atoms): 5 s (9×9×9 k-mesh, 5 steps) and 9 s (15×15×15 k-mesh, 4 steps) on 4 vCPUs (Intel Xeon).", "RPBE single point with band energies (4 atoms, 9×9×9 k-mesh, bands at 132 k-points): 6 s on 4 vCPUs (Intel Xeon).", "Together these used 3.8 vCPU-minutes."]}}